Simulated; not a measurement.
{"formula": "MnPd8Sb2", "space_group": "Imm2", "property": "relaxed structure and formation energy", "method": {"name": "r²SCAN", "program": "dft", "known_error": "On magnetic metals in our tests, it missed measured formation enthalpies by 0.08 eV per atom and volumes by 2% on average. Its competing phases and elements may have used any of our builds. Put on one zero, their energies agreed within 0.13 meV per atom in nine of ten, but about one magnetic run in fifty ended in another state."}, "notes": ["A learned potential took the relaxation's first steps, and DFT finished it. No distortion of lower symmetry was looked for, except any that an order of spins or orbitals brings, so the crystal may be unstable against one.", "The values with spin–orbit coupling rest on a further run, with no atom moved and the spins started along c. All the others leave it out.", "The hull is built from a list of measured and predicted phases of these elements, in the same method. Most of those were relaxed by a learned potential and then loosely by DFT, which in a few left the potential's cell as it was.", "In our tests the cohesive energies of 22 transition metals missed by 0.4 eV per atom on average, and a compound carries its elements' errors in proportion.", "The states at the Fermi level are averaged over about 0.1 eV.", "A label such as Pd1 counts that element's sites, in the structure's order.", "The formation energy is relative to antiferromagnetic δ-Mn (lower in r²SCAN than its usual form), fcc Pd (ferromagnetic in r²SCAN, unlike the real metal; the moments lower that metal by about 10 meV per Pd atom) and rhombohedral Sb.", "Our list of phases has no other structure of this formula, so none was compared.", "r²SCAN can give a metal moments that are too large, or that the real one lacks, and can choose the wrong order."], "structure": {"cell": {"a": 4.372, "b": 12.868, "c": 6.419}, "sites": [["Mn", "2a", 0, 0, 0], ["Pd", "2a", 0, 0, 0.4158], ["Pd", "2b", 0, 0.5, 0.204], ["Pd", "4d", 0, 0.157, 0.7262], ["Pd", "4d", 0, 0.1992, 0.2274], ["Pd", "4d", 0, 0.3658, 0.515], ["Sb", "4d", 0, 0.3476, 0.9397]], "relaxed_in": "r²SCAN", "before_relaxation": {"source": "a calculated one from the Alexandria database", "space_group": "Imm2", "cell": {"a": 4.404, "b": 12.906, "c": 6.488}, "sites": [["Mn", "2a", 0, 0, 0], ["Pd", "2a", 0, 0, 0.4119], ["Pd", "2b", 0, 0.5, 0.2033], ["Pd", "4d", 0, 0.1558, 0.7281], ["Pd", "4d", 0, 0.2009, 0.2309], ["Pd", "4d", 0, 0.369, 0.5205], ["Sb", "4d", 0, 0.3474, 0.9406]]}}, "values": {"formation_energy_eV_per_atom": -0.368, "energy_above_hull_meV_per_atom": 66, "cohesive_energy_eV_per_atom": 4.11, "band_gap_eV": 0.0, "states_at_fermi_level_per_eV_per_atom": 0.45, "unenhanced_sommerfeld_coefficient_mJ_per_K2_per_mol_of_atoms": 1.05, "density_g_per_cm3": 10.57, "volume_Å3_per_atom": 16.42, "magnetic_order": "antiferromagnetic", "kind_of_order_is_decided_in_this_method": true, "net_moment_μB_per_formula_unit": 0.0, "formation_energy_with_spin_orbit_eV_per_atom": -0.361, "band_gap_with_spin_orbit_eV": 0.0, "states_at_fermi_level_with_spin_orbit_per_eV_per_atom": 0.45, "dimensions_of_bonding": 3, "is_polar": true, "nearest_neighbours_Å": {"Pd–Sb": 2.59, "Pd–Pd": 2.64, "Mn–Pd": 2.67}, "neighbours": {"Mn": "11 Pd at 2.67 to 2.95 Å", "Pd1": "1 Mn at 2.67 Å, 6 Pd (2 at 2.83, 2 at 2.84 and 2 at 2.86 Å) and 4 Sb at 2.94 Å", "Pd2": "2 Sb at 2.59 Å, 8 Pd (2 at 2.64, 2 at 2.86 and 4 at 2.98 Å) and 2 Mn at 2.90 Å [cuboctahedron]", "Pd3": "1 Mn at 2.68 Å, 3 Sb (1 at 2.81 and 2 at 2.86 Å) and 10 Pd at 2.84 to 3.26 Å", "Pd4": "3 Sb (2 at 2.65 and 1 at 2.66 Å), 8 Pd (6 at 2.71 to 2.86 and 2 at 3.25 to 3.26 Å) and 1 Mn at 2.95 Å [distorted anticuboctahedron]", "Pd5": "7 Pd at 2.64 to 3.01 Å, 1 Sb at 2.74 Å and 2 Mn at 2.79 Å", "Sb": "10 Pd at 2.59 to 2.94 Å"}, "shortest_distances_of_other_pairs_Å": {"Sb–Sb": 3.92}, "lowest_mixture_of_other_formulas": [{"formula": "Pd20Sb7", "space_group": "R-3", "share_of_atoms": 0.654, "formation_energy_eV_per_atom": -0.439, "structure_is_from": "the Materials Project"}, {"formula": "MnPd2", "space_group": "Pnma", "share_of_atoms": 0.273, "formation_energy_eV_per_atom": -0.454, "structure_is_from": "the Materials Project"}, {"formula": "Pd5Sb", "space_group": "C2/m", "share_of_atoms": 0.073, "formation_energy_eV_per_atom": -0.315, "structure_is_by_analogy": true}], "energy_above_that_mixture_meV_per_atom": 66}, "run_times": {"relaxation_and_ground_state": ["The learned potential PET-OMat, first guess at the structure, which DFT may not use (11 atoms): 8 s on 4 vCPUs (Intel Xeon).", "r²SCAN single point, 3 runs (11 atoms, spin-polarised): from 33 s (243 k-points, light settings) to 38 s (240 k-points, light settings) on 4 vCPUs, summing to 1.8 min.", "r²SCAN single point, 10 runs (spin-polarised): from 12 s (11 atoms, 288 k-points, light settings) to 90 s (22 atoms, 162 k-points, light settings) on 16 vCPUs, summing to 6.4 min.", "r²SCAN relaxation, 2 runs (11 atoms, spin-polarised): 23 s (192 k-points, 5 steps) and 41 s (480 k-points, 4 steps) on 16 vCPUs (AMD EPYC).", "r²SCAN single point with band energies (22 atoms, 256 k-points, bands at 185 k-points, spin-polarised): 2.8 min on 16 vCPUs (AMD EPYC).", "r²SCAN single point with density of states (22 atoms, 63 k-points, 504-point k-mesh for the density of states, spin-polarised): 2.9 min on 16 vCPUs (Intel Xeon).", "r²SCAN+SOC single point with density of states (22 atoms, 63 k-points, 504-point k-mesh for the density of states): 4.3 min on 16 vCPUs (AMD EPYC).", "Together these used 4.8 vCPU-hours."]}}